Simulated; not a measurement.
{"formula": "CsSrVBr6", "space_group": "P312", "property": "effective masses", "method": {"name": "r²SCAN+U+rVV10 without spin–orbit coupling or phonons, as the bare bands' conductivity masses, averaged over each edge's carriers at 300 K", "program": "The DFT code and BoltzTraP2 26.3.1"}, "notes": ["A carrier's mass is the harmonic mean over directions.", "The distance to the next band is the least at one k-point, among the states within 0.1 eV of the edge.", "A density-of-states mass is that of one band with both spins which would hold as many carriers.", "The moments are held in their order, which a real crystal may have lost at 300 K. Another order, even of nearly the same energy, can halve or double a heavy mass.", "These masses can depend strongly on the U, and with the same U two codes differed by a quarter in one of our tests. Real carriers in such a crystal may hop as small polarons, which are left out.", "The remaining notes are on the crystal's structure and ground state.", "In our tests on five chlorides and bromides, the gap in r²SCAN with a U was up to 1.5 eV too narrow.", "r²SCAN+U+rVV10 can choose the wrong magnetic order, or give one to a crystal that really has none."], "caution": "Some of these results are doubtful; see the notes after them.", "values": {"electron_mass_mₑ": 12, "electron_masses_by_direction_mₑ": {"in the ab plane": 12, "along c": 12}, "electron_density_of_states_mass_mₑ": 4.4, "effective_density_of_conduction_states_at_300_K_per_cm3": 2.3e+20, "conduction_bottom_at": "Γ", "distance_to_the_next_conduction_band_of_its_spin_eV": 1.28, "distance_to_the_conduction_bottom_of_the_other_spin_eV": 1.25, "hole_mass_mₑ": 11, "hole_masses_by_direction_mₑ": {"in the ab plane": 9.5, "along c": 13}, "hole_density_of_states_mass_mₑ": 7.2, "effective_density_of_valence_states_at_300_K_per_cm3": 4.8e+20, "valence_top_at": "M", "distance_to_the_next_valence_band_of_its_spin_eV": 0.05, "distance_to_the_valence_top_of_the_other_spin_eV": 0.47}, "structure": {"cell": {"a": 7.327, "c": 7.702}, "sites": [["Cs", "1a", 0, 0, 0], ["Sr", "1d", "1/3", "2/3", 0.5], ["V", "1f", "2/3", "1/3", 0.5], ["Br", "6l", 0.3859, 0.0473, 0.6956]], "relaxed_in": "r²SCAN+U+rVV10 (U = 1 eV on V)", "starting_structure": "a calculated one from the Alexandria database"}, "ground_state": {"method": "r²SCAN+U+rVV10", "program": "dft", "energy_above_hull_meV_per_atom": 91, "magnetic_order": "ferromagnetic", "kind_of_order_is_decided_in_this_method": false}, "notes_on_the_results": {"notes": ["HSE06 puts the valence top at K, so the holes' masses may differ from these.", "The gap of these bands, 1.47 eV, is well under HSE06's, 2.79, but HSE06 can overstate the gaps of such compounds, so either may be the nearer.", "The remaining notes are on the crystal's structure and ground state.", "The magnetic order is undecided, since the lowest states are too close to rank with confidence. The spins lie 7.3 Å or more apart and hardly couple, so they would be paramagnetic at all but the lowest temperatures."], "on_the_method": {"known_error": "We have no test on magnets or on bands as narrow as its electrons' and holes', whose masses depend strongly on the functional and the U, and whose real carriers often hop as small polarons."}}, "run_times": {"this_property": ["r²SCAN+U+rVV10 single point with band energies, 4 runs (9 atoms, 150 k-points, spin-polarised): from 15 s (bands at 33 k-points) to 1.7 min (bands at 320 k-points) on 16 vCPUs (Intel Xeon), summing to 3.2 min.", "BoltzTraP2, band interpolation and Boltzmann transport (9 atoms, 5 bands, 105 irreducible k-points): 2 s on 4 vCPUs (AMD EPYC).", "Together these used 51 vCPU-minutes."]}}